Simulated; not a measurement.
{"formula": "Ba3Mg8Ag3", "space_group": "Immm", "property": "electric field gradients and quadrupole couplings", "method": {"name": "r²SCAN", "program": "dft", "known_error": "In our tests on 74 crystals, 83 quadrupole couplings of various elements lay typically 10% from the measured ones, and within 25% four times in five, though small ones can be far off."}, "notes": ["The gradients are for atoms at rest. Vzz is the tensor's principal value of largest size. A coupling is the size of eQVzz/h, for the isotope's tabulated quadrupole moment Q (Stone, IAEA, INDC(NDS)-0833, 2021). A site's number counts its element's sites in the structure's order."], "caution": "Some of these results are doubtful; see the notes after them.", "values": {"sites": {"Ba1": {"Vzz_1e21_V_per_m2": 5.07, "asymmetry": 0.4, "isotope": "137Ba", "quadrupole_coupling_size_MHz": 28.9, "highest_NQR_line_MHz": 14.8}, "Ba2": {"Vzz_1e21_V_per_m2": -6.56, "asymmetry": 0.4, "isotope": "137Ba", "quadrupole_coupling_size_MHz": 37.5, "highest_NQR_line_MHz": 19.2}, "Mg1": {"Vzz_1e21_V_per_m2": 1.19, "asymmetry": 0.08, "Vzz_axis": "at 48° to its shortest bond (to Ag)", "isotope": "25Mg", "quadrupole_coupling_size_MHz": 5.73, "highest_NQR_line_MHz": 1.72}, "Mg2": {"Vzz_1e21_V_per_m2": -1.12, "asymmetry": 0.07, "Vzz_axis": "towards a neighbouring Ag", "isotope": "25Mg", "quadrupole_coupling_size_MHz": 5.41, "highest_NQR_line_MHz": 1.62}, "Ag1": {"Vzz_1e21_V_per_m2": -5.74, "asymmetry": 0.72}, "Ag2": {"Vzz_1e21_V_per_m2": 9.6, "asymmetry": 0.15}}}, "structure": {"cell": {"a": 5.095, "b": 11.218, "c": 14.361}, "sites": [["Ba", "2a", 0, 0, 0], ["Ba", "4i", 0, 0, 0.3331], ["Mg", "8l", 0, 0.285, 0.1041], ["Mg", "8l", 0, 0.3429, 0.3167], ["Ag", "2d", 0.5, 0, 0.5], ["Ag", "4h", 0, 0.252, 0.5]], "relaxed_in": "r²SCAN", "starting_structure": "a calculated one from the Alexandria database"}, "ground_state": {"method": "r²SCAN", "program": "dft", "energy_above_hull_meV_per_atom": 82, "magnetic_order": "none"}, "notes_on_the_results": {"notes": ["At Ba1, Ba2, Ag1 and Ag2, a coarser mesh of k-points may change the gradient by up to a quarter, or by 0.04 × 10²¹ V/m² where it is small."]}, "run_times": {"this_property": ["r²SCAN single point with electric field gradients, 2 runs (14 atoms): 17 s (288 k-points) and 25 s (432 k-points) on 16 vCPUs (Intel Xeon)."]}}